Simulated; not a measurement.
{"formula": "Ni2B", "space_group": "C2/m", "property": "orbital make-up of the electronic states", "method": {"name": "r²SCAN, with Löwdin's projections of the states", "program": "our DFT code", "known_error": "In our tests on 61 crystals, our DFT code and VASP agreed within 0.05 eV on a centre and 1 point on a share nine times in ten, but another choice of orbitals often changes a share by 10 to 60% of itself, and typically moves a centre by 0.1 eV, or by 0.3 for an early metal's d and 0.7 for a metal's p."}, "notes": ["Our DFT code projects the states on free atoms' orbitals, made orthogonal by Löwdin's method, and our own script averages over energy, so counts and shares are approximate.", "A shell's centre is the mean energy of the middle 80% of its filled states, over all its element's atoms, and its marks are the means around their 10% and 90% points. Its count includes its share of the bonds, so a formally empty shell has one too.", "Energies are from the Fermi level, and states are counted down to −12 eV, or −17 for B 2p. A shell may have gaps between its marks, so its centre is a mean and needn't be a level. Weight in a distant band can pull a mark far out, and the centre too.", "Densities of states are of both spins, and are converged to about 5%, except beside narrow peaks and in dips. Those at the Fermi level are averaged over about 0.1 eV, so beside a steep edge they take in its tail.", "The rest of the states lies in shells that aren't named, such as most elements' outer s, or in no orbital, as between the atoms. Most metals' empty p shells aren't projected on, so their neighbours' counts and shares take in part of that weight."], "values": {"filled_shells": {"Ni 3d": {"electrons_per_atom": 8.8, "centre_eV": -2.34, "lower_mark_eV": -4.7, "upper_mark_eV": -0.8}, "B 2p": {"electrons_per_atom": 2.8, "centre_eV": -5.3, "lower_mark_eV": -8.7, "upper_mark_eV": -2.2}}, "states_at_the_fermi_level_per_eV_per_atom": 0.43, "mean_states_per_eV_per_atom_in_ranges_from_the_fermi_level": {"−1.5 to 0 eV": 1.43, "−0.3 to 0 eV": 0.51, "0 to 0.3 eV": 0.4, "0 to 1.5 eV": 0.33}, "shares_at_the_fermi_level_percent": {"Ni 3d": 77, "B 2p": 14, "the rest": 10}, "states_at_the_fermi_level_per_eV_per_atom_of_its_element": {"Ni 3d": 0.5, "B 2p": 0.18}}, "structure": {"cell": {"a": 7.669, "b": 2.95, "c": 5.579, "beta": 123.84}, "sites": [["Ni", "4i", 0.0826, 0, 0.3631], ["Ni", "4i", 0.3212, 0, 0.9093], ["B", "4i", 0.3678, 0, 0.3298]], "relaxed_in": "r²SCAN", "starting_structure": "a calculated one from the Alexandria database"}, "ground_state": {"method": "r²SCAN", "program": "our DFT code", "energy_above_hull_meV_per_atom": 15, "magnetic_order": "none"}, "notes_on_the_results": {"notes": ["Within 1.5 eV of the Fermi level the density of states, per eV and atom and averaged over about 0.1 eV, is highest (2.48) at −1.30 eV. It stays above half of that from −1.88 to −0.58 eV, which reaches beyond those 1.5 eV. Within 1.5 eV of the Fermi level it is lowest (0.29) at +1.45 eV.", "The remaining notes are on the crystal's structure and ground state.", "The crystal lies 15 meV per atom above another structure of this formula, a measured one (COD 1511265) in space group I4/mcm."]}, "run_times": {"this_property": ["Our DFT code, r²SCAN single point with density of states (6 atoms, 14×14×14 k-mesh, 25×25×25 k-mesh for the density of states): 51 s on 16 vCPUs (AMD EPYC)."]}}